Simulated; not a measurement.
{"formula": "LaIr3Si2", "space_group": "P6/mmm", "property": "Mössbauer parameters", "of": {"nucleus": "193Ir"}, "method": {"name": "r²SCAN", "program": "dft", "known_error": "These runs use's own PAW data, which differ from the ground state's."}, "notes": ["Spin–orbit coupling is left out, which can move the gradients at and beside Ir. In our tests it moved some heavy elements' by next to nothing, and Bi's in Bi₂Se₃ by over half."], "structure": {"cell": {"a": 5.632, "c": 3.668}, "sites": [["La", "1a", 0, 0, 0], ["Ir", "3g", 0.5, 0, 0.5], ["Si", "2c", "1/3", "2/3", 0]], "relaxed_in": "r²SCAN", "starting_structure": "a calculated one from the Alexandria database"}, "values": {"sites": {"Ir": {"isomer_shift_mm_per_s": -0.08, "quadrupole_splitting_mm_per_s": 1.64, "Vzz_1e21_V_per_m2": 10.0, "asymmetry": 0.62, "Vzz_axis": "along c"}}}, "ground_state": {"method": "r²SCAN", "program": "dft", "energy_above_hull_meV_per_atom": 25, "magnetic_order": "none"}, "notes_on_the_results": {"notes": ["The parameters are for atoms at rest. Velocities are for the γ ray of 73 keV. The splitting has the sign of eQVzz, for the ground level's tabulated quadrupole moment Q of +751 mb (Stone, IAEA, INDC(NDS)-0833, 2021).", "At Ir, a coarser mesh of k-points changes the quadrupole splitting by 0.12 mm/s.", "By Löwdin's projections in the DFT code, Ir's d orbitals hold 8.09 electrons, and dxy + dx²−y² − (dxz + dyz)/2 − dz² is −0.06, with z along the axis of Vzz. These counts move charge from anions to cations, so they compare only between sites with like neighbours, and to about 0.03 electron. A positive imbalance makes Vzz more positive, but uneven p orbitals, which aren't counted, often outweigh it.", "The isomer shift is against Ir metal, from the density at the nucleus by a straight line that is fitted to the measured shifts of 7 sites. So few sites make the known error itself unsure, and five of them are complex ions, which we calculated in salts of our own choice.", "The remaining notes are on the crystal's structure and ground state.", "The crystal lies 25 meV per atom above another structure of this formula, one built by analogy with a form of PrIr₃Si₂, in space group Imma."]}, "run_times": {"this_property": ["r²SCAN single point with electric field gradients (6 atoms, 4,950 k-points): 87 s on 4 vCPUs (Intel Xeon).", "r²SCAN single point with electric field gradients on a coarser k-mesh as a check (6 atoms, 2,448 k-points): 13 s on 4 vCPUs (Intel Xeon).", "r²SCAN single point (6 atoms, 1,134 k-points): 15 s on 4 vCPUs (Intel Xeon).", "Together these used 7.7 vCPU-minutes."]}}